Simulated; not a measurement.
{"property": "XPS core-level shifts at a defect", "host": "4H-SiC", "formula": "SiC", "space_group": "P6_3mc", "defect": "Ga on a site of Si next to an interstitial H", "symbol": "Ga_Si–H_i(0)", "charge": 0, "series": ["Core-level shifts of Ga in 4H-SiC", "Core-level shifts of the host's atoms around a guest on a site of Si next to an interstitial H in 4H-SiC"], "method": "Every value is calculated by DFT, and not measured, in the plane-wave PAW program VASP 6.6.1. The cell has 160 sites, on a lattice from r²SCAN in our DFT code, with one mean-value k-point, a cutoff of 410 eV, a finer grid for the density than usual and the PAW files C, Ga_d_GW, H and Si_GW. The start is the lowest state of this charge in an earlier search of many sites, shapes and spins, in r²SCAN and HSE06. Its relaxation is in the meta-GGA r²SCAN, as a closed shell. That state's bonds, charges and core levels are used to choose at most three atoms, within 5.5 Å of the defect. On that structure, r²SCAN, the screened hybrid HSE06 and the GGA PBEsol give each one's binding energy as the difference of two total energies (ΔSCF), without and with a whole core hole. Its electron leaves the cell, the valence electrons relax, and the atoms and the other core electrons are held. The hole has no spin, and there is no spin–orbit coupling. Such an energy holds a constant of the PAW file, so only its shift is given, from a reference in the same supercell. Our own code aligns each cell with the perfect one by its far atoms' core levels, and takes out the potential of a charged defect's images, as Kumagai and Oba's point charges (Phys. Rev. B 89, 195205) in the crystal's calculated static permittivity. Bader charges are from critic2, with the smooth valence density summed in the whole density's basins, so they can differ from all-electron ones. The warm-ups start from neutral atoms' density, which in a charged cell draws a harmless warning from VASP's mixer (BRMIX).", "definitions": "A positive shift is to a higher binding energy. It's that between two peaks of one sample, with one Fermi level, in the limit of few defects. A defect that moves the Fermi level also moves all the peaks together, which isn't counted. A charged defect's own potential is counted, with no screening by free carriers or by a nearby defect of the other sign. The initial-state part is from the Kohn–Sham core level in the ground state, and the screening part is the rest, which is negative where the electrons screen the hole better than at the reference. The final state is the one that an SCF with a closed shell reached, and there are no satellites, widths or intensities. Few atoms lie beside a dilute defect, so a shift doesn't show that its peak could be seen. A small v is a vacancy.", "lab_check": "This method missed its lab check, whose mark was a mean miss of 25%. On 36 shifts of a host's atom with one or two known bonds changed, r²SCAN's mean miss was 0.63 eV, or 56% of the measured shifts' mean size (59% in HSE06 and 52% in PBEsol). Of the 34 that were measured at 0.3 eV or more, it gave 33 the right sign and 1 almost no shift, but it gave the smaller shift of Si–H in silicon the wrong sign. All are lines of O, C, Si, Ge or As, so no metal's line was checked, and none was measured at a lone defect in a bulk crystal. They are of the same bond at a surface, at an interface or in a film, where its strain, screening and charge differ. Our shift was too large in 13 of the 14 where our defect was charged (mostly O–H), and too small in 15 of the 22 where it was neutral. On 6 shifts between two forms of a guest, mostly in heavily doped or implanted samples, r²SCAN's mean miss was 2.55 eV (89%), with every sign right. Most of that miss is from two shifts in SiO₂ between forms of opposite charge, which it made about 2.5 times too large.", "known_error": "In our tests in r²SCAN, a cell about twice as large moved 35 shifts at 16 charged defects by a mean 0.02 eV (1.5% of their mean size) and at most 0.08, and 12 shifts at 6 neutral ones by a mean 0.04 eV (6%) and at most 0.15, at a deep defect in silicon. A cutoff of 600 eV with harder PAW files for the light elements moved 20 shifts by a mean 0.01 eV (0.7%). Like atoms' core levels in the perfect cells differ by up to 0.04 eV, and mostly by under 0.01, so a shift of under 0.1 eV means little. Searching 61 defects again, with three times the random moves, found a lower state at 7 of their 183 stable charges (4%).", "notes": ["H has no core level."], "lines": [{"line": "Ga 2p", "atom": "Ga2", "which": "the defect's own Ga", "neighbours_in_r²SCAN": "1 H at 1.70 Å and 4 C at 1.92 to 2.45 Å", "Bader_charge_in_r²SCAN_e": 1.23, "against": "the line of Ga_Si(-1) in the same crystal", "shift_eV": {"r²SCAN": 1.31, "HSE06": 1.33, "PBEsol": 1.25}, "agreement_between_methods": "The three methods agree on the sign. They span 0.08 eV, or 6% of their mean size.", "parts_in_r²SCAN_eV": {"initial_state": 1.32, "screening": -0.01}, "alignment_and_images_included_in_r²SCAN_eV": 0.35, "reference_sites_in_r²SCAN": [{"neighbours": "4 C at 2.00 to 2.01 Å", "Bader_charge_e": 1.25}]}, {"line": "C 1s", "atom": "C3", "which": "a C that is bonded to H, and is on or near a site of its own, 1.1 Å from the nearest part of the defect", "neighbours_in_r²SCAN": "1 H at 1.10 Å and 3 Si at 1.87 to 1.89 Å", "Bader_charge_in_r²SCAN_e": -2.04, "against": "the line of C on the same kind of site in the perfect crystal", "shift_eV": {"r²SCAN": 0.56, "HSE06": 0.55, "PBEsol": 0.49}, "shift_from_the_mean_line_of_all_its_sites_eV": {"r²SCAN": 0.59, "HSE06": 0.58, "PBEsol": 0.51}, "agreement_between_methods": "The three methods agree on the sign. They span 0.07 eV, or 13% of their mean size.", "parts_in_r²SCAN_eV": {"initial_state": 0.5, "screening": 0.06}, "alignment_and_images_included_in_r²SCAN_eV": 0.0, "reference_sites_in_r²SCAN": [{"share": 0.5, "neighbours": "4 Si at 1.88 to 1.90 Å", "Bader_charge_e": -2.77, "shift_from_the_mean_eV": -0.03}, {"is_this_atom's": true, "share": 0.5, "neighbours": "4 Si at 1.89 Å", "Bader_charge_e": -2.77, "shift_from_the_mean_eV": 0.03}]}, {"line": "C 1s", "atom": "C4", "which": "of the C at and around the defect, the one with the largest negative initial-state shift, which is on or near a site of its own, 1.9 Å from the nearest part of the defect", "neighbours_in_r²SCAN": "3 Si at 1.85 to 1.86 Å and 1 Ga at 1.92 Å", "Bader_charge_in_r²SCAN_e": -2.52, "against": "the line of C on the same kind of site in the perfect crystal", "shift_eV": {"r²SCAN": -0.29, "HSE06": -0.3, "PBEsol": -0.26}, "shift_from_the_mean_line_of_all_its_sites_eV": {"r²SCAN": -0.27, "HSE06": -0.27, "PBEsol": -0.23}, "agreement_between_methods": "The three methods agree on the sign. They span 0.04 eV, or 14% of their mean size.", "parts_in_r²SCAN_eV": {"initial_state": -0.24, "screening": -0.05}, "alignment_and_images_included_in_r²SCAN_eV": 0.0, "reference_sites_in_r²SCAN": [{"share": 0.5, "neighbours": "4 Si at 1.88 to 1.90 Å", "Bader_charge_e": -2.77, "shift_from_the_mean_eV": -0.03}, {"is_this_atom's": true, "share": 0.5, "neighbours": "4 Si at 1.89 Å", "Bader_charge_e": -2.77, "shift_from_the_mean_eV": 0.03}]}], "structure_in_r²SCAN": {"shape": "One H lies between the sites, with 1 C at 1.10 Å. One Ga lies 0.35 Å from a 4-fold site of Si, with 1 H at 1.70 Å and 4 C at 1.92 to 2.45 Å. Those two atoms are 1.70 Å apart. The site of Si that holds Ga is of kind 2 of 2, which has 4 C at 1.89 to 1.90 Å in the perfect crystal.", "largest_force_eV_per_Å": 0.03, "triplet_above_the_closed_shell_at_this_structure_and_k_point_eV": 3.0, "nearest_and_most_shifted_atoms": {"columns": "atom, x, y and z (Å from the defect's middle), Bader charge (e), and initial-state shift (eV; C 1s, Ga 2p and Si 2p) from its own site in the perfect crystal, or for one of the defect's own atoms from its reference", "rows": ["H1 0.409 0.596 -0.448 -0.08 –", "Ga2 -0.409 -0.596 0.448 +1.23 +1.32", "C3 1.509 0.639 -0.440 -2.04 +0.50", "C4 -0.176 -2.315 -0.383 -2.52 -0.24", "C5 -0.176 -0.400 2.348 -2.51 -0.19", "C6 -1.804 0.537 -0.369 -2.51 -0.18", "Si7 1.425 0.528 -2.316 +2.79 +0.06", "Si8 1.420 2.362 0.294 +2.78 +0.03", "C9 -0.162 1.384 -2.851 -2.76 +0.07", "C10 -0.167 3.163 -0.333 -2.77 +0.08", "Si11 -1.719 0.494 -2.230 +2.78 -0.07", "Si12 2.902 -0.400 0.299 +2.77 +0.22", "Si13 -1.721 2.269 0.297 +2.77 -0.09", "Si14 -1.721 -3.109 0.286 +2.77 -0.07", "Si15 -3.284 -0.382 0.287 +2.77 -0.07", "Si16 -0.169 -2.184 2.862 +2.78 -0.09", "Si17 -1.717 0.501 2.855 +2.79 -0.09", "Si18 1.361 -3.087 0.293 +2.78 -0.13", "C19 1.376 -4.855 -0.338 -2.78 -0.11"]}, "references": {"Ga_Si(-1)": "One Ga lies on a 4-fold site of Si, with 4 C at 2.00 to 2.01 Å. The site of Si that holds Ga is of kind 2 of 2, which has 4 C at 1.89 to 1.90 Å in the perfect crystal."}, "primitive_cell_Å": ["3.0779 0.0000 0.0000", "-1.5390 2.6655 0.0000", "0.0000 0.0000 10.0772"], "supercell_matrix": [[0, 4, 0], [2, -1, -1], [-5, -2, 0]], "nearest_image_Å": 12.3}, "run_times": ["r²SCAN relaxation in VASP, with core levels and a triplet's single point, 2 runs (160 to 161 atoms): 367 to 564 s each on 16 vCPUs (AMD EPYC).", "r²SCAN relaxation of the perfect cell in VASP, with core levels (160 atoms): 178 s on 16 vCPUs (AMD EPYC).", "r²SCAN single point in VASP, and its Bader charges in critic2, 3 runs (160 to 161 atoms): 277 to 444 s each on 16 vCPUs (AMD EPYC).", "r²SCAN single points without a core hole and with each, in VASP, from a semilocal warm-up, 3 runs (160 to 161 atoms): 264 to 806 s each on 16 vCPUs (AMD EPYC, Intel Xeon).", "HSE06 single point without a core hole, in VASP, from a semilocal warm-up, 3 runs (160 to 161 atoms): 517 to 788 s each on 16 vCPUs (AMD EPYC, Intel Xeon).", "HSE06 single point with a core hole, in VASP, from a semilocal warm-up, 6 runs (160 to 161 atoms): 405 to 962 s each on 16 vCPUs (AMD EPYC, Intel Xeon).", "PBEsol single points without a core hole and with each, in VASP, from a semilocal warm-up, 3 runs (160 to 161 atoms): 139 to 500 s each on 16 vCPUs (AMD EPYC, Intel Xeon).", "PBEsol single point without a core hole, in VASP, from a semilocal warm-up (160 atoms): 79 s on 16 vCPUs (AMD EPYC)."]}